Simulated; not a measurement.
{"formula": "Na5LuMo4O16", "space_group": "I4_1/a", "property": "refractive index and optical absorption", "method": {"name": "r²SCAN by independent particles, moved to HSE06's gap, without excitons, local fields, phonons or spin–orbit coupling", "program": "dft", "known_error": "In our tests on 54 crystals with direct gaps over 1.2 eV, it missed the refractive index measured below the gap by 3% on average, while Abbe numbers were about a quarter too high, and absorption near the edge was often only half the measured."}, "notes": ["r²SCAN puts lutetium's filled 4f level too high, so it may form the valence top here or mix into it, where a real crystal's doesn't.", "The onsets share the error of HSE06's gap. In our tests on 35 oxides of early transition metals to which it gave over 4 eV, HSE06's gap was always wider than the measured one, mostly an edge of absorption, by 1.0 eV on average.", "The remaining notes are on the crystal's structure and ground state.", "In a wide-gap oxide of Ti, V, Nb, Ta, Mo or W, the gap in r²SCAN is typically 0 to 15% below the measured edge of absorption, by our tests."], "values": {"refractive_index_at_long_wavelengths": 1.92, "electronic_permittivity": 3.67, "refractive_index_at_589_nm": 1.96, "birefringence_at_long_wavelengths": 0.002, "birefringence_at_589_nm": 0.003, "abbe_number": 30, "onset_of_direct_absorption_at_1_per_μm_eV": 5.39, "onset_above_band_gap_eV": 0.1, "onset_of_direct_absorption_at_10_per_μm_eV": 5.53, "direct_absorption_at_589_nm_per_μm": 0, "efficiency_of_an_ideal_solar_cell_0.5_μm_thick_by_direct_absorption_percent": 0.0}, "structure": {"origin_choice": 2, "cell": {"a": 11.32, "c": 11.279}, "sites": [["Na", "4a", 0, 0.25, 0.125], ["Na", "16f", 0.1196, 0.0454, 0.8445], ["Lu", "4b", 0, 0.25, 0.625], ["Mo", "16f", 0.0924, 0.0676, 0.3646], ["O", "16f", 0.0311, 0.3976, 0.2756], ["O", "16f", 0.061, 0.3619, 0.7867], ["O", "16f", 0.0812, 0.4271, 0.5605], ["O", "16f", 0.1803, 0.4655, 0.9785]], "relaxed_in": "r²SCAN", "starting_structure": "a measured one from the Crystallography Open Database"}, "ground_state": {"method": "r²SCAN", "program": "dft", "energy_above_hull_meV_per_atom": 0, "magnetic_order": "none"}, "notes_on_the_results": {"notes": ["Every transition is moved up by 1.09 eV, which makes the least direct gap 5.29 eV, as in HSE06. That is also its band gap.", "The transition across r²SCAN's least direct gap, at Γ, is forbidden or nearly so: its Kane energy 2|p|²/m is under 0.01 eV. The first transition at that point whose mean Kane energy is 1 eV or more lies 0.49 eV higher.", "The polarisations' onsets lie close together: their spread, from where one reaches 1 per μm to where all do, is 0.04 eV.", "Up to 12 eV, the mean ε₂, smoothed by 0.1 eV, has peaks of 6.9 at 6.2 eV and 5.7 at 9.2 eV."]}, "run_times": {"this_property": ["HSE06 single point with band energies (52 atoms, 2×2×2 k-mesh, bands at 1 k-point): 15 s on 32 vCPUs (AMD EPYC).", "r²SCAN single point with independent-particle optics (52 atoms, 3×3×3 k-mesh, 426 bands, k·p interpolation between the k-points): 79 s on 16 vCPUs (AMD EPYC).", "r²SCAN single point with independent-particle optics (52 atoms, 3×3×3 k-mesh, 1 k-point for the optics, 139 empty bands): 33 s on 16 vCPUs (AMD EPYC).", "Together these used 38 vCPU-minutes."]}}